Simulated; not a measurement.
{"formula": "Co2Sc3B2N3", "space_group": "I4/mmm", "property": "plasma frequency and Fermi velocity", "method": {"name": "r²SCAN", "program": "The DFT code and BoltzTraP2 26.3.1", "known_error": "In our tests on 28 metals, its plasma frequencies missed the measured ones by 13% in the median and were mostly too high, most of all in the magnets Fe and FeSn, at 1.7 and 2.6 times the measured."}, "notes": ["BoltzTraP2 interpolated the bands from 456 irreducible k-points. The sums over the Fermi surface are at 300 K, without spin–orbit coupling. The plasma frequency is Drude's, unscreened. All electrons are taken to have one mean free path λ, which isn't calculated. Correlations that make electrons heavier are left out.", "These are the figures of the magnetic order that is given, and can change much with that order."], "caution": "The crystal's structure or ground state is in some doubt; see the notes after the results.", "structure": {"cell": {"a": 3.272, "c": 19.143}, "sites": [["Co", "4d", 0, 0.5, 0.25], ["Sc", "2a", 0, 0, 0], ["Sc", "4e", 0, 0, 0.3828], ["B", "4e", 0, 0, 0.1888], ["N", "2b", 0, 0, 0.5], ["N", "4e", 0, 0, 0.1115]], "relaxed_in": "r²SCAN", "starting_structure": "a calculated one from the Alexandria database"}, "values": {"plasma_frequency_eV": 2.92, "rms_fermi_velocity_1e5_m_per_s": 3.91, "resistivity_times_mean_free_path_1e-16_ohm_m2": 23.8, "lowest_plasma_frequency_eV": 2.16, "highest_plasma_frequency_eV": 3.24, "resistivity_times_mean_free_path_along_best_axis_1e-16_ohm_m2": 19.3, "resistivity_times_mean_free_path_along_worst_axis_1e-16_ohm_m2": 45.2, "spin_polarisation_of_current_percent": -3}, "ground_state": {"method": "r²SCAN", "program": "dft", "energy_above_hull_meV_per_atom": 64, "magnetic_order": "ferromagnetic", "kind_of_order_is_decided_in_this_method": false}, "notes_on_the_results": {"notes": ["The plasma frequency is 3.24 eV in the ab plane and 2.16 along c, with a root mean square of 2.92.", "The resistivity times λ is 19.3 × 10⁻¹⁶ Ω m² in the ab plane and 45.2 along c, with a harmonic mean of 23.8.", "The mean plasma frequency is 2.04 eV for the majority spin and 2.10 eV for the minority spin, which add in squares. In these sums the two spins have 0.08 and 0.13 states per eV and atom, with root-mean-square velocities of 4.38 and 3.57 × 10⁵ m/s. With one relaxation time, the current's spin polarisation is 3%, in favour of the minority spin.", "The remaining notes are on the crystal's structure and ground state.", "The magnetic order is undecided, since the lowest states are too close to rank with confidence. DFT often gives a metal weak moments that the real one lacks, so this one's may not be real."]}, "run_times": {"this_property": ["r²SCAN single point with band energies, 5 runs (10 atoms, 1,024 k-points, spin-polarised): from 12 s (bands at 72 k-points) to 26 s (bands at 456 k-points) on 16 vCPUs (AMD EPYC), summing to 90 s.", "BoltzTraP2, band interpolation and Boltzmann transport, 3 runs (10 atoms, 9 bands): from 5 s (72 irreducible k-points) to 7 s (456 irreducible k-points) on 4 vCPUs (AMD EPYC), summing to 18 s.", "Together these used 25 vCPU-minutes."]}}